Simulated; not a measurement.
{"formula": "PdSe2O5", "space_group": "C2/c", "property": "Seebeck coefficient against doping and temperature", "of": {"carriers": "holes"}, "method": {"name": "Boltzmann equation at a constant relaxation time, on HSE06's bands with spin–orbit coupling, as our own script fitted them to its levels and r²SCAN's", "program": "The DFT code and BoltzTraP2 26.3.1"}, "notes": ["BoltzTraP2 interpolated the bands from 239 k-points that symmetry leaves distinct, and misses further points near the edges by about 1 meV.", "Each mass is that of one parabolic band with as many holes and the same conductivity or Seebeck coefficient.", "While one sign of carrier conducts, the coefficient depends on how the relaxation time changes with energy, and not on its length. The second set of values has scattering in proportion to the density of states, which in doped crystals missed measurements by more, nearly always falling short, and sometimes had the wrong sign.", "The highest power factor is sought among the dopings of 10¹⁷ to 10²¹ per cm³ that give the coefficient the carriers' own sign, and leave the Fermi level within 0.5 eV of the gap.", "Doping only moves the Fermi level in the static crystal's bands, which is crude at 10²¹ per cm³. Phonon drag and polarons are left out, and whether the crystal can be so doped or so heated isn't calculated.", "The remaining notes are on the crystal's structure and ground state.", "In our tests on compounds of Rh, Ir, Pd, Pt or Au with oxygen or a halogen, the gap in r²SCAN+rVV10 was typically 30 to 50% narrower than HSE06's, which may itself be too wide."], "caution": "Some of these results are doubtful; see the notes after them.", "values": {"net_doping_per_cm3": [1e+18, 1e+19, 1e+20, 1e+21], "seebeck_coefficient_microvolt_per_K": {"300 K": [721, 523, 325, 128], "600 K": [763, 564, 366, 162], "900 K": [780, 581, 382, 178]}, "seebeck_coefficient_with_scattering_by_density_of_states_microvolt_per_K": {"300 K": [717, 519, 324, 148], "600 K": [778, 580, 382, 180], "900 K": [791, 593, 394, 188]}, "seebeck_coefficient_by_axis_microvolt_per_K": {"best conducting": {"300 K": [726, 528, 329, 131], "600 K": [765, 567, 368, 163], "900 K": [780, 582, 382, 178]}, "second": {"300 K": [651, 453, 254, 50], "600 K": [705, 506, 308, 112], "900 K": [764, 566, 368, 186]}, "third": {"300 K": [717, 519, 317, 86], "600 K": [737, 539, 340, 135], "900 K": [815, 618, 421, 242]}}, "conductivity_over_relaxation_time_1e18_per_ohm_m_s": {"300 K": [0.011, 0.11, 1.1, 10], "600 K": [0.0095, 0.095, 0.95, 9.0], "900 K": [0.0084, 0.084, 0.83, 7.9]}, "conductivity_over_relaxation_time_by_axis_1e18_per_ohm_m_s": {"best conducting": {"300 K": [0.03, 0.3, 3.0, 29], "600 K": [0.027, 0.27, 2.7, 26], "900 K": [0.024, 0.24, 2.4, 23]}, "second": {"300 K": [0.0019, 0.019, 0.18, 1.0], "600 K": [0.001, 0.01, 0.097, 0.7], "900 K": [0.00073, 0.0073, 0.072, 0.6]}, "third": {"300 K": [0.00017, 0.0017, 0.017, 0.16], "600 K": [0.00013, 0.0013, 0.013, 0.11], "900 K": [0.00011, 0.0011, 0.011, 0.1]}}, "fermi_level_below_the_valence_band_top_eV": {"300 K": [-0.16, -0.1, -0.04, 0.04], "600 K": [-0.36, -0.25, -0.12, 0.02], "900 K": [-0.58, -0.4, -0.22, -0.02]}, "conductivity_mass_in_electron_masses": {"300 K": [2.7, 2.7, 2.7, 2.8], "600 K": [3.0, 3.0, 3.0, 3.1], "900 K": [3.4, 3.4, 3.4, 3.6]}, "seebeck_mass_in_electron_masses": {"300 K": [5.8, 5.8, 5.8, 4.9], "600 K": [4.0, 4.0, 4.0, 3.4], "900 K": [3.1, 3.1, 3.0, 2.6]}, "highest_power_factor_over_relaxation_time_1e10_W_per_m_K2_s": {"300 K": 18, "600 K": 24, "900 K": 25}, "doping_at_that_power_factor_per_cm3": {"300 K": 6e+20, "600 K": 7e+20, "900 K": 8e+20}, "seebeck_coefficient_at_that_power_factor_microvolt_per_K": {"300 K": 178, "600 K": 190, "900 K": 196}, "gap_of_these_bands_eV": 2.84}, "structure": {"cell": {"a": 12.172, "b": 5.598, "c": 7.065, "beta": 107.59}, "sites": [["Pd", "4a", 0, 0, 0], ["Se", "8f", 0.1397, 0.4115, 0.3208], ["O", "4e", 0, 0.5509, 0.25], ["O", "8f", 0.1296, 0.2299, 0.1266], ["O", "8f", 0.1292, 0.2314, 0.5076]], "relaxed_in": "r²SCAN+rVV10", "starting_structure": "a measured one from the Crystallography Open Database"}, "ground_state": {"method": "r²SCAN+rVV10", "program": "dft", "energy_above_hull_meV_per_atom": 0, "magnetic_order": "none"}, "notes_on_the_results": {"notes": ["The bands are r²SCAN's, corrected by a fit to HSE06's own levels at 40 k-points. Near the edges the fit misses a point that is left out of it by about 2 meV, on average.", "The bands have a gap of 2.84 eV, against a gap of 1.23 eV in r²SCAN with spin–orbit coupling.", "Within 0.3 eV of their top, the valence bands have maxima at the zone-boundary point k = (0.5, 0.5, 0) (one valley). Here k is in the reciprocal axes of the conventional cell. Valleys with a barrier of under 15 meV between them count as one.", "The values without an axis are for grains of all orientations side by side. In so low a symmetry the axes are the conductivity's principal ones, which are found anew at each doping and temperature. It can conduct under 5% as well along the second and along the third as it does at best, so the coefficient there is of little use."], "on_the_method": {"known_error": "In our only tests with gaps over 1 eV in r²SCAN, on three oxides and TiCoSb, whose gaps reach 2.2 eV, it fell short of all 14 measured coefficients, typically by a third."}}, "run_times": {"this_property": ["r²SCAN single point, 2 runs (16 atoms): 14 s (48 k-points) and 14 s (200 k-points) on 4 vCPUs.", "r²SCAN single point with band energies (16 atoms, 48 k-points, bands at 88 k-points): 10 s on 16 vCPUs (AMD EPYC).", "r²SCAN single point with band energies (16 atoms, 48 k-points, bands at 26 k-points): 13 s on 4 vCPUs (Intel Xeon 6975P-C).", "r²SCAN+SOC single point with band energies, 6 runs (16 atoms, 48 k-points): from 13 s (bands at 10 k-points) to 41 s (bands at 67 k-points) on 16 vCPUs (AMD EPYC), summing to 2.9 min.", "Gaussian-process model of a hybrid's correction to the bands, 3 runs: 1 to 2 s each on 4 vCPUs (AMD EPYC), summing to 5 s.", "HSE06+SOC single point with band energies, 4 runs (16 atoms, 3×3×3 k-mesh, light settings): from 71 s (bands at 6 k-points) to 90 s (bands at 9 k-points) on 32 vCPUs (AMD EPYC), summing to 5.5 min.", "BoltzTraP2, band interpolation and Boltzmann transport (16 atoms, 9 bands, 239 irreducible k-points): 4 s on 4 vCPUs (AMD EPYC).", "BoltzTraP2, band interpolation and search for valleys (16 atoms, 9 bands, 239 irreducible k-points): 2 s on 4 vCPUs (AMD EPYC).", "Together these used 3.8 vCPU-hours."]}}